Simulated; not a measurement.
{"formula": "CuSO4", "space_group": "Pnma", "property": "the electronic and static permittivities, Born charges and optical vibrations at Γ", "method": {"name": "the dielectric response, starting from the crystal as relaxed in LDA", "program": "our DFT code", "run_in": "LDA", "as_run": ["Our DFT code calculated the response to a field and the vibrations at Γ by perturbation theory in LDA, for the relaxed crystal, in its magnetic order."], "by_quantity": ["birefringence: LDA, of the electrons alone, at long wavelengths; in size", "refractive index: LDA, of the electrons alone, at long wavelengths"], "in_general": "Perturbation theory gives the electronic permittivity and, except in most magnets, the Born charges. Where it can't take the ground state's functional, another stands in. Harmonic vibrations give the ions' part. Against measurements, r²SCAN's electronic permittivity was typically 5% off (HSE06's 2%), at worst 31% high or 66% low, and the top frequency 3%. Across 120 crystals, r²SCAN's static permittivity was typically 4% off below 20, and 21% above. Our DFT code gives the electrons' response and force constants. A repeat uses VASP. Our own scripts take slopes where runs give only forces or Berry phases, impose symmetry and sum rules, find the modes, and apply Gonze and Lee's formulas.", "caveats": ["In our tests r²SCAN's ε∞ was 7% above measurement in GaAs, but 29% in Cu₂O, whose band edge has d states."]}, "notes": ["Our DFT code calculated the response to a field and the vibrations at Γ by perturbation theory in LDA, for the relaxed crystal, in its magnetic order."], "caution": "Some of these results are doubtful; see the notes after them.", "values": {"electronic_permittivity": 11.8, "static_permittivity": 15.9, "refractive_index": 3.435, "birefringence": 0.562, "lowest_optical_vibration_at_Γ_in_cm⁻¹": 72, "highest_vibration_at_Γ_without_the_longitudinal_shift_in_cm⁻¹": 1181, "highest_vibration_at_Γ_with_the_longitudinal_shift_in_cm⁻¹": 1188}, "structure": {"cell": {"a": 8.272, "b": 6.513, "c": 4.808}, "sites": [["Cu", "4a", 0, 0, 0], ["S", "4c", 0.1835, 0.25, 0.4517], ["O", "4c", 0.1329, 0.25, 0.741], ["O", "4c", 0.3687, 0.25, 0.431], ["O", "8d", 0.1315, 0.0608, 0.3109]], "relaxed_in": "LDA", "starting_structure": "a measured one from the Crystallography Open Database"}, "notes_on_the_results": {"notes": ["Electronic permittivity ε∞, with the ions held: 9.64 along a, 13.45 along b and 12.29 along c, with a mean of 11.80. Well below the gap and above the vibrations, the mean gives a refractive index of 3.435, and the birefringence is 0.562. In LDA, whose gaps are usually too narrow, the least direct gap is only 0.36 eV, so the index and the figures that follow from it may be too large. In our tests r²SCAN's ε∞ was 7% above measurement in GaAs, but 29% in Cu₂O, whose band edge has d states.", "Born charges in e, as means over directions: Cu +2.07 (principal values +1.90, +2.03 and +2.28), S +4.08 (principal values +3.28, +3.82 and +5.14), O1 −1.48 (principal values −2.22, −1.23 and −0.99), O2 −1.64 (principal values −3.10, −1.13 and −0.68), O3 −1.51 (principal values −3.02, −0.89 and −0.64).", "Static permittivity, with the ions free and the cell held: 14.7 along a, 17.3 along b and 15.6 along c, with a mean of 15.9. Of the 4.10 that the ions add to the mean, 0.61 comes from the vibration at 140 cm⁻¹ (kinetic energy 59% Cu and 35% O), 0.57 from that at 149 cm⁻¹ (79% Cu and 19% O) and 0.48 from that at 83 cm⁻¹ (91% Cu). The lowest vibration that adds 0.1 or more is at 77 cm⁻¹ (44% O, 43% Cu and 14% S), and adds 0.14. The polar vibrations' mean frequency, weighted by what each adds and taken over inverse squares, is 154 cm⁻¹.", "Optical vibrations at Γ, without the longitudinal shift, run from 72 to 1181 cm⁻¹, and number 69. The lowest one's kinetic energy is 95% Cu, and the highest one's 56% O and 44% S. With the field that a long polar wave brings, the highest frequency in any direction is 1188 cm⁻¹."], "on_the_method": {"caveats": ["In LDA, whose gaps are usually too narrow, the least direct gap is only 0.36 eV, so the index and the figures that follow from it may be too large."]}}, "run_times": {"this_calculation": ["Our DFT code, LDA DFPT Γ-point phonons, permittivity and Born charges with their ground state (24 atoms, 160 k-points, 960-point k-mesh for the field's response in a reduced basis, spin-polarised): 15 min on 32 vCPUs (AMD EPYC)."]}}